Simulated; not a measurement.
{"formula": "Sr4Pd2Pt", "space_group": "R-3m", "property": "optical response and colour of a metal", "method": {"name": "r²SCAN", "program": "dft", "known_error": "In our tests on 21 metals, its reflectance near 633 nm missed the measured one by 4 percentage points in the median, but by 19 to 28 in copper, TiN and AuAl₂, and in an earlier test by 38 in VN."}, "notes": ["The spectrum is that of independent particles, without local fields or spin–orbit coupling. The free electrons' damping isn't calculated, but taken as 0.1 eV. The transitions between bands are smeared by 0.1 eV, and their lifetimes, which would smooth peaks and dips, are left out.", "A reflectance is a flat surface's at normal incidence, and the colour is that of its mirror reflection in daylight. They and ε are means over polarisations. The film is free-standing and has that mean ε, and the sunlight is AM1.5G. The sphere is far smaller than the wavelength, and a value for a range is a mean over photon energy. The dip is the lowest clear local minimum from 390 to 750 nm, and its place is only rough.", "These are the figures of the magnetic order that is given, and can change much with that order. The plasma energy and colour can be far off if the moments are false.", "The lowest plasmon is taken as the first energy at which ε₁ rises through zero with an ε₂ under 2, or under 5 if that zero is sharp. The strongest peak of energy loss can lie far higher. Over 8 eV ε₁ often grazes zero, so the plasmon can be many eV wide, and another zero could have counted. Its energy hasn't been tested against measurement."], "caution": "The crystal's structure or ground state is in some doubt; see the notes after the results.", "values": {"unscreened_plasma_energy_of_free_electrons_eV": 2.65, "polarisation_of_plasmon_and_onset": "none, as they are those of the mean ε", "lowest_plasmon_eV": 9.65, "interband_onset_eV": null, "reflectance_percent": {"450 nm": 50, "550 nm": 50, "633 nm": 48, "650 nm": 46}, "permittivity_at_633_nm": {"ε1": 1.7, "ε2": 15}, "dip_in_reflectance": {"wavelength_nm": 720, "reflectance_percent": 44}, "interband_ε2": {"0.5 eV": 43, "0.75 eV": 43, "1 eV": 23, "1.25 eV": 11, "1.5 eV": 12, "2 eV": 16, "3 eV": 6.9, "5 eV": 3.6}, "colour_CIELAB": {"L*": 76, "a*": -1, "b*": 1, "C*": 1}, "sunlight_absorbed_by_an_opaque_piece_percent": 48, "daylight_through_a_10_nm_film_percent": 32, "width_of_hyperbolic_range_eV": 0.0, "absorption_of_a_small_sphere_in_water_um2_per_um3": {"400 to 700 nm": 26, "700 to 1350 nm": 9.5}, "mean_interband_ε2_from_800_to_2500_nm": 26}, "structure": {"cell": {"a": 5.226, "c": 25.884}, "sites": [["Sr", "6c", 0, 0, 0.1221], ["Sr", "6c", 0, 0, 0.372], ["Pd", "6c", 0, 0, 0.2491], ["Pt", "3a", 0, 0, 0]], "relaxed_in": "r²SCAN", "starting_structure": "a calculated one from the Alexandria database"}, "ground_state": {"method": "r²SCAN", "program": "dft", "energy_above_hull_meV_per_atom": 76, "magnetic_order": "ferromagnetic", "kind_of_order_is_decided_in_this_method": false}, "notes_on_the_results": {"notes": ["The free electrons' plasma energy is 2.65 eV (2.6 across c and 2.7 along c). The mean ε₁ first rises through zero at 0.54 eV, but with an ε₂ of 48 that is too damped to count as a plasmon. The lowest zero that is sharp, or has little loss, is the plasmon at 9.65 eV.", "Up to 8 eV, the mean ε₂ of the transitions between bands has local peaks of 16 at 2.0 eV, 4.1 at 5.9 eV and 4.1 at 6.7 eV. It is already over 1 at 0.3 eV, the lowest energy that is looked at, so no onset is given. A clear window, in which it stays under 1 just above the plasmon, is looked for only where the plasmon lies under 5 eV.", "At 633 nm, depending on the polarisation, it reflects 47% across c and 49% along c, a contrast of 2 points.", "The absorption of a small sphere of it in water has no strong, clear peak between 0.5 and 5 eV, but rises to 66 μm² per μm³ by 5 eV. The sphere's plasmon needs ε₁ near −3.5 and a small ε₂.", "From 4.17 eV to 4.47 eV, ε₁ is negative for one polarisation and positive for another, and that is the widest of several such stretches. But to count as hyperbolic it has to be larger in size than ε₂ in both, and no such range is 0.05 eV wide. Within that stretch it comes nearest at 4.39 eV, where ε is −0.23 + 3.3i across c and 0.27 + 3.6i along c.", "The remaining notes are on the crystal's structure and ground state.", "The magnetic order is undecided, since no order with opposed spins was tried. DFT often gives a metal weak moments that the real one lacks, so this one's may not be real."]}, "run_times": {"this_property": ["r²SCAN single point with independent-particle optics (7 atoms, 500 k-points, 139 bands, k·p interpolation between the k-points, spin-polarised): 3.0 min on 4 vCPUs (AMD EPYC)."]}}